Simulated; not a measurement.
{"formula": "Sr2SiS8O28", "space_group": "P2_1/c", "property": "refractive index and optical absorption", "method": {"name": "r²SCAN by independent particles, moved to HSE06's gap, without excitons, local fields, phonons or spin–orbit coupling", "program": "dft", "known_error": "In our tests on 54 crystals with direct gaps over 1.2 eV, it missed the refractive index measured below the gap by 3% on average, while Abbe numbers were about a quarter too high, and absorption near the edge was often only half the measured."}, "notes": ["The onsets share the error of HSE06's gap. In our tests on 19 crystals other than halides to which it gave over 6 eV, HSE06 missed the measured gap, mostly an edge of absorption, by 0.65 eV on average, and was usually too narrow.", "The remaining notes are on the crystal's structure and ground state.", "The gap in r²SCAN is typically 20 to 30% too narrow, by our tests."], "structure": {"cell": {"a": 7.032, "b": 13.016, "c": 13.342, "beta": 114.25}, "sites": [["Sr", "4e", 0.3558, 0.1355, 0.6592], ["Si", "2a", 0, 0, 0], ["S", "4e", 0.1266, 0.716, 0.5874], ["S", "4e", 0.1838, 0.5294, 0.8935], ["S", "4e", 0.2612, 0.0829, 0.2257], ["S", "4e", 0.2735, 0.1469, 0.9403], ["O", "4e", 0.0374, 0.0461, 0.6586], ["O", "4e", 0.041, 0.7008, 0.013], ["O", "4e", 0.0409, 0.1866, 0.8607], ["O", "4e", 0.0808, 0.0221, 0.1424], ["O", "4e", 0.1348, 0.6192, 0.527], ["O", "4e", 0.2103, 0.0813, 0.3291], ["O", "4e", 0.2296, 0.058, 0.0008], ["O", "4e", 0.2452, 0.1892, 0.196], ["O", "4e", 0.2647, 0.0073, 0.5046], ["O", "4e", 0.308, 0.6049, 0.869], ["O", "4e", 0.3158, 0.7309, 0.682], ["O", "4e", 0.3577, 0.1133, 0.8657], ["O", "4e", 0.3791, 0.2271, 0.0156], ["O", "4e", 0.4553, 0.0323, 0.2482]], "relaxed_in": "r²SCAN", "starting_structure": "a calculated one from the Materials Project"}, "values": {"refractive_index_at_long_wavelengths": 1.56, "electronic_permittivity": 2.44, "refractive_index_at_589_nm": 1.57, "birefringence_at_long_wavelengths": 0.004, "birefringence_at_589_nm": 0.004, "abbe_number": 78, "onset_of_direct_absorption_at_1_per_μm_eV": 8.42, "onset_above_band_gap_eV": 1.22, "onset_of_direct_absorption_at_10_per_μm_eV": 8.97, "direct_absorption_at_589_nm_per_μm": 0, "efficiency_of_an_ideal_solar_cell_0.5_μm_thick_by_direct_absorption_percent": 0.0}, "ground_state": {"method": "r²SCAN", "program": "dft", "energy_above_hull_meV_per_atom": 0, "magnetic_order": "none"}, "notes_on_the_results": {"notes": ["Every transition is moved up by 1.24 eV, which makes the least direct gap 7.20 eV, as in HSE06. That is also its band gap.", "The transition across r²SCAN's least direct gap, at Γ, is forbidden or nearly so: its Kane energy 2|p|²/m is under 0.01 eV. The first transition at that point whose mean Kane energy is 1 eV or more lies 2.00 eV higher.", "Direct absorption that is under 1 per μm, but can still matter in a thick piece, begins at the least direct gap of 7.20 eV.", "Some polarisation reaches 1 per μm at 8.36 eV, and at 8.48 eV all of them do, a spread of 0.12 eV. The first polarisation lies nearly perpendicular to the ab plane and the last at 23° from a, 76° apart.", "Up to 14 eV, the mean ε₂, smoothed by 0.1 eV, has peaks of 2.7 at 10.2 eV and 3.3 at 11.1 eV."]}, "run_times": {"this_property": ["HSE06 single point with band energies (78 atoms, 6 k-points, bands at 6 k-points): 78 s on 32 vCPUs (AMD EPYC).", "r²SCAN single point with independent-particle optics, 2 runs (78 atoms, 20 k-points): 64 s (1 k-point for the optics, 180 empty bands) and 35 min (271 empty bands, k·p interpolation between the k-points) on 16 vCPUs (AMD EPYC).", "Together these used 10 vCPU-hours."]}}